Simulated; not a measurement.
{"formula": "Ca2Cu6P5", "space_group": "I4/mmm", "property": "surface energy and work function", "of": {"face": "(1 0 1)", "termination": "Cu, with P at 0.21 Å, P at 0.57 Å, Cu at 0.77 Å and Ca at 1.17 Å beneath it as cut"}, "method": {"name": "r²SCAN on a slab", "program": "dft", "known_error": "In our r²SCAN tests, work functions were 0.2 eV too low on average and up to 0.7 (37 faces of 16 crystals), and five elements' mean surface energies within 21% of measurement; compounds' are untested."}, "notes": ["The surface stress is rough: in our test on one face of a metal, it went from 0.8 to 1.9 N/m with the mesh and the thickness.", "The cut breaks 16.2 Ca–P (3.01 to 3.06 Å), 14.2 Cu–Cu (2.63 to 2.82 Å), 12.1 Cu–P (2.36 to 2.39 Å) and 4.0 Ca–Cu (3.07 Å) bonds per nm², for the two new faces together.", "The slab is bare and stoichiometric. A learned potential (PET-OMat) chose its cut and starting positions, from which r²SCAN relaxed it. A reconstruction may have been missed, and no other thickness was tried."], "values": {"surface_energy_J_per_m2": 0.99, "work_function_eV": 4.19, "tensile_surface_stress_averaged_over_directions_N_per_m": 1.4, "outer_atoms_move_out_from_slab_middle_A": {"Cu": -0.29}}, "structure": {"cell": {"a": 3.984, "c": 24.501}, "sites": [["Ca", "4e", 0, 0, 0.149], ["Cu", "4d", 0, 0.5, 0.25], ["Cu", "8g", 0, 0.5, 0.0536], ["P", "2a", 0, 0, 0], ["P", "4e", 0, 0, 0.3024], ["P", "4e", 0, 0, 0.3944]], "relaxed_in": "r²SCAN", "starting_structure": "a calculated one from the Materials Project", "slab": {"atoms": 39, "thickness_A": 11.8, "surface_cell": {"a": 3.98, "b": 12.57, "gamma": 99.1}}}, "ground_state": {"method": "r²SCAN", "program": "dft", "energy_above_hull_meV_per_atom": 1, "magnetic_order": "none"}, "run_times": {"this_property": ["The learned potential PET-OMat, first guess at the structure, which DFT may not use (13 atoms): 14 s on 4 vCPUs (AMD EPYC).", "The learned potential PET-OMat, screening and relaxations of candidate slabs, 4 runs: from 30 s (at most 112 atoms, 1 face) to 4.4 min (at most 112 atoms, 13 faces) on 16 vCPUs, summing to 9.0 min.", "r²SCAN relaxation in a fixed cell (52 atoms, 20 k-points, cell with vacuum, 5 steps): 5 s on one H100 GPU.", "r²SCAN single point, 2 runs: 4.3 min (13 atoms, 1,050 k-points) and 7.4 min (52 atoms, 42 k-points, cell with vacuum) on 4 vCPUs (Intel Xeon).", "r²SCAN relaxation in a fixed cell, 3 runs (cell with vacuum): from 32 s (26 atoms, 49 k-points, 4 steps) to 69 s (39 atoms, 30 k-points, 6 steps) on 16 vCPUs (AMD EPYC), summing to 2.3 min.", "r²SCAN single point, 5 runs: from 33 s (26 atoms, 100 k-points, cell with vacuum) to 86 s (39 atoms, 70 k-points, cell with vacuum) on 16 vCPUs (AMD EPYC), summing to 4.6 min.", "Together these used 5.0 vCPU-hours and 5 s of an H100.", "These runs were for 4 cuts of its faces together."]}}